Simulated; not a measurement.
{"formula": "ZrNb3O6", "space_group": "R-3", "property": "electric field gradients and quadrupole couplings", "method": {"name": "r²SCAN", "program": "dft", "known_error": "In our tests on 74 crystals, 83 quadrupole couplings of various elements lay typically 10% from the measured ones, and within 25% four times in five, though small ones can be far off."}, "notes": ["The gradients are for atoms at rest. Vzz is the tensor's principal value of largest size. A coupling is the size of eQVzz/h, for the isotope's tabulated quadrupole moment Q (Stone, IAEA, INDC(NDS)-0833, 2021). A site's number counts its element's sites in the structure's order.", "The remaining notes are on the crystal's structure and ground state.", "The gap in r²SCAN is typically 20 to 30% too narrow, by our tests."], "structure": {"cell": {"a": 8.179, "c": 14.56}, "sites": [["Zr", "6c", 0, 0, 0.2232], ["Nb", "18f", 0.0217, 0.2093, 0.4224], ["O", "18f", 0.0219, 0.2042, 0.6722], ["O", "18f", 0.0799, 0.503, 0.8302]], "relaxed_in": "r²SCAN", "starting_structure": "a guess, made by putting other elements into another crystal's structure, and relaxing or resizing it with learned potentials"}, "values": {"sites": {"Zr": {"Vzz_1e21_V_per_m2": 5.07, "asymmetry": 0.0, "isotope": "91Zr", "quadrupole_coupling_size_MHz": 21.6, "highest_NQR_line_MHz": 6.47}, "Nb": {"Vzz_1e21_V_per_m2": 5.02, "asymmetry": 0.46, "Vzz_axis": "at 63° to its shortest bond (to O)", "isotope": "93Nb", "quadrupole_coupling_size_MHz": 38.9, "highest_NQR_line_MHz": 6.37}, "O1": {"Vzz_1e21_V_per_m2": 1.59, "asymmetry": 0.31, "isotope": "17O", "quadrupole_coupling_size_MHz": 0.981, "highest_NQR_line_MHz": 0.289}, "O2": {"Vzz_1e21_V_per_m2": 0.79, "asymmetry": 0.1, "isotope": "17O", "quadrupole_coupling_size_MHz": 0.49, "highest_NQR_line_MHz": 0.147}}}, "ground_state": {"method": "r²SCAN", "program": "dft", "energy_above_hull_meV_per_atom": 0, "magnetic_order": "none"}, "notes_on_the_results": {"notes": ["By Löwdin's projections, Nb's d orbitals hold 3.63 electrons, and dxy + dx²−y² − (dxz + dyz)/2 − dz² is +0.34, with z along the axis of Vzz. These counts move charge from anions to cations, so they compare only between sites with like neighbours, and to about 0.03 electron. A positive imbalance makes Vzz more positive, but uneven p orbitals, which aren't counted, often outweigh it."]}, "run_times": {"this_property": ["r²SCAN single point with electric field gradients (20 atoms, 162 k-points): 4 s on 16 vCPUs (AMD EPYC).", "r²SCAN single point (20 atoms, 162 k-points): 5 s on 16 vCPUs (AMD EPYC).", "Together these used 2.4 vCPU-minutes."]}}